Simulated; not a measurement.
{"formula": "PbO2", "space_group": "P4_2/mnm", "property": "relaxed structure and ground state", "method": {"name": "MS2", "program": "VASP 6.6.1", "in_general": "The crystal is relaxed with density functional theory in VASP, a plane-wave PAW code, using MS2, a meta-GGA functional, with spin. DFT starts from a learned potential's guess (PET-MAD or PET-OMat) where that lies near the starting structure, and from the starting structure too where the guess goes far. A few collinear magnetic orders are tried wherever a moment survives, and the relaxation keeps the starting symmetry unless such an order lowers it. All this is at 0 K, for perfectly ordered crystals, without zero-point energy, spin–orbit coupling, a Hubbard U or long-range dispersion forces. VASP gives the energies, forces and stresses, and our own optimiser moves the atoms and the cell, with the stress corrected for the finite cutoff. In our tests, runs on one structure settled in states up to 0.17 eV per atom apart, and volumes were up to 8% too small."}, "structure": {"cell": {"a": 5.003, "c": 3.403}, "sites": [["Pb", "2a", 0, 0, 0], ["O", "4f", 0.3076, 0.3076, 0]], "relaxed_in": "MS2", "starting_structure": "a measured one from the Crystallography Open Database", "before_relaxation": {"space_group": "P4_2/mnm", "cell": {"a": 4.958, "c": 3.388}, "sites": [["Pb", "2a", 0, 0, 0], ["O", "4f", 0.3072, 0.3072, 0]]}}, "values": {"volume_Å3_per_atom": 14.2, "density_g_per_cm3": 9.33, "formation_energy_eV_per_atom": -0.846, "band_gap_eV": 0.0, "magnetic_order": "none"}, "measured": ["Measured at an unlisted temperature: a = 4.958 Å and c = 3.388 Å (Bolzan et al., Acta Crystallographica B, 1997; COD 9014175). The relaxed volume is 2.3% larger. In the measured cell, the relaxed fractional coordinates put every atom within 0.01 Å of its measured place."], "notes_on_the_results": {"notes": ["Relaxed PbO₂: space group P4_2/mnm, 6 atoms in the primitive cell, 14.20 Å³ per atom, 9.33 g/cm³", "Neighbours: Pb has 6 O at 2.18 Å [PbO₆ octahedron, angles 77 to 103°]. O has 3 Pb at 2.18 Å. The shortest Pb–Pb distance is 3.40 Å.", "Formation energy: −0.846 eV per atom, from fcc Pb (space group Fm-3m) and O₂ molecules.", "Magnetism: no moments survive from a start with parallel spins.", "Band gap (MS2): none, or under 0.05 eV, as the valence and conduction bands touch or nearly do. The density of states at the Fermi level, averaged over about 0.1 eV, is 0.07 per eV per atom."]}, "run_times": {"this_calculation": ["VASP, MS2 single point, 2 runs (6 atoms): 64 s (54 k-points, spin-polarised, light settings) and 81 s (216 k-points) on 4 vCPUs (AMD EPYC).", "The learned potential PET-OMat, finite-difference Hessian to precondition DFT's relaxation (6 atoms): 8 s on 4 vCPUs (AMD EPYC).", "VASP, MS2 relaxation (6 atoms, 175 k-points, 3 steps): 2.4 min on 4 vCPUs (AMD EPYC).", "VASP, MS2 single point with band energies (6 atoms, 216 k-points, bands at 633 k-points): 8.6 min on 4 vCPUs (AMD EPYC).", "Together these used 54 vCPU-minutes."]}}